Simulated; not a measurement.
{"formula": "Co4PdPt5", "space_group": "P4/mmm", "property": "Bader charges", "method": {"name": "r²SCAN, with Bader's analysis of the density", "program": "our DFT code", "known_error": "In our tests on over 100 crystals, our DFT code's and VASP's mean charges of an element differed by 0.01 e in the median, and by about 0.3 e at most, in perchlorates, where our DFT code's match a calculation with all the electrons."}, "notes": ["Sites are numbered by element in the order of the structure's list, and are given only where an element's atoms differ by 0.05 e or more.", "A Bader charge is not an oxidation state: in a salt it's usually smaller, and in an alloy it also counts how the atoms share the space.", "Our own script averages the atoms' charges, and gives any maximum of the density on a bond between two like atoms of a non-metal or metalloid to those atoms.", "Electrons between the atoms, as in an electride, count as an atom's unless the density has a maximum there.", "The values leave out spin–orbit coupling.", "The remaining notes are on the crystal's structure and ground state.", "r²SCAN puts the magnetic metals Cr, Fe and Co too low in energy beside many of their compounds, so one that has been made can seem unstable, most of all where that element is among its competing phases.", "r²SCAN can give a metal moments that are too large, or that the real one lacks, and can choose the wrong order."], "values": {"mean_charges_e": {"Co": 0.6, "Pd": 0.07, "Pt": -0.49}, "charges_of_unlike_sites_e": {"Pt1": -0.58, "Pt2": -0.36, "Pt3": -0.58}, "mean_basin_volumes_Å3": {"Co": 9.9, "Pd": 14.2, "Pt": 16.6}}, "structure": {"cell": {"a": 2.693, "c": 18.889}, "sites": [["Co", "2g", 0, 0, 0.2052], ["Co", "2g", 0, 0, 0.4019], ["Pd", "1a", 0, 0, 0], ["Pt", "1d", 0.5, 0.5, 0.5], ["Pt", "2h", 0.5, 0.5, 0.1107], ["Pt", "2h", 0.5, 0.5, 0.3043]], "relaxed_in": "r²SCAN", "starting_structure": "a calculated one from the Alexandria database"}, "ground_state": {"method": "r²SCAN", "program": "our DFT code", "energy_above_hull_meV_per_atom": 1, "magnetic_order": "ferromagnetic"}, "run_times": {"this_property": ["Our DFT code, r²SCAN single point with Bader charges (10 atoms, 676 k-points, spin-polarised): 34 s on 16 vCPUs (AMD EPYC)."]}}